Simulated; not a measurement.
{"formula": "BaTi5O11", "space_group": "P2_1/c", "property": "large polarons", "method": {"name": "r²SCAN, by Fröhlich's model and Feynman's solution of it, from the band masses, the Born charges and the vibrations at Γ", "program": "dft", "known_error": "In our tests on six simple semiconductors and halides, the electrons' coupling lay within 20% of the value that follows from measurements in five (listed by Devreese, arXiv:cond-mat/0004497) and was half of it in CuCl (whose measured phonon we took from memory), and holes, edges of d or f bands and compounds of Pb, Bi or Po weren't tested."}, "notes": ["Masses are in electron masses, at the polar phonons' energy from each band edge, and α is the Fröhlich coupling. The model leaves out short-range forces, which can trap a carrier whatever its α.", "Here k is in the reciprocal vectors of the cell that is given.", "The remaining notes are on the crystal's structure and ground state.", "In a wide-gap oxide of Ti, V, Nb, Ta, Mo or W, the gap in r²SCAN is typically 0 to 15% below the measured edge of absorption, by our tests."], "values": {"electron_frohlich_coupling": 3.78, "electron_polaron_binding_meV": 325, "electron_polaron_mass_m_e": 10, "hole_frohlich_coupling": 3.66, "hole_polaron_binding_meV": 314, "hole_polaron_mass_m_e": 9.0, "mean_longitudinal_polar_phonon_meV": 82}, "structure": {"cell": {"a": 7.545, "b": 14.091, "c": 9.939, "beta": 130.28}, "sites": [["Ba", "4e", 0.0344, 0.0823, 0.2346], ["Ti", "4e", 0.0239, 0.661, 0.6559], ["Ti", "4e", 0.2395, 0.1758, 0.6894], ["Ti", "4e", 0.295, 0.6611, 0.0512], ["Ti", "4e", 0.4764, 0.5095, 0.7314], ["Ti", "4e", 0.4906, 0.1743, 0.07], ["O", "4e", 0.0195, 0.6037, 0.84], ["O", "4e", 0.0123, 0.7477, 0.0063], ["O", "4e", 0.2114, 0.5716, 0.6713], ["O", "4e", 0.2346, 0.2394, 0.8709], ["O", "4e", 0.2474, 0.0871, 0.0254], ["O", "4e", 0.2666, 0.7412, 0.8749], ["O", "4e", 0.2809, 0.0833, 0.5835], ["O", "4e", 0.2991, 0.5909, 0.2281], ["O", "4e", 0.4799, 0.2412, 0.2428], ["O", "4e", 0.4988, 0.0979, 0.9119], ["O", "4e", 0.5063, 0.5745, 0.1065]], "relaxed_in": "r²SCAN", "starting_structure": "a measured one from the Crystallography Open Database"}, "ground_state": {"method": "r²SCAN", "program": "dft", "energy_above_hull_meV_per_atom": 1, "magnetic_order": "none"}, "notes_on_the_results": {"notes": ["ε∞ is 5.41 and ε₀ is 49.3, and 1/ε∞ − 1/ε₀, as a mean over directions, is 0.164. The longitudinal polar modes that screen most lie between 50 and 106 meV.", "Electrons, at the zone-boundary point k = (0.5, 0, 0): the conductivity mass is 4.0, and α uses ⟨√m⟩² = 3.1. Summed over the polar modes, α is 3.78, and with a mean phonon of 82 meV the length √(ħ/2mω) is 3.9 Å. The polaron is bound by 325 meV, and its mass is 10. By direction and band, the masses run from about 1.8 to 6.2 or more, so one mass stands for them only roughly. So heavy a carrier, with so short a length, may really be a small polaron, which this model doesn't describe.", "Holes, at the zone-boundary point k = (0.5, 0, 0): the conductivity mass is 3.7, and α uses ⟨√m⟩² = 2.9. Summed over the polar modes, α is 3.66, and with a mean phonon of 82 meV the length √(ħ/2mω) is 4.0 Å. The polaron is bound by 314 meV, and its mass is 9.0. By direction and band, the masses run from about 1.6 to 5.9 or more, so one mass stands for them only roughly. So heavy a carrier, with so short a length, may really be a small polaron, which this model doesn't describe. Another valley at Γ, 0.08 eV further from the gap, is left out.", "Each band within 0.12 eV of an edge is calculated out to 0.4 Å⁻¹ from it, and interpolated smoothly between the calculated directions. The conductivity mass is from the carriers' mean squared speed in those bands, by Boltzmann's weights. Their kT is set to two fifths of the phonons' energy, so that a parabolic band's current would be carried at that energy.", "For the coupling and the range of masses, a band is taken as a parabola in each direction, which understates α and the polaron's mass where it flattens further out. Where it doesn't reach the phonons' energy, the parabola is fitted where it comes nearest to that, and is rough. In the coupling, a split-off band counts by its Boltzmann factor at 300 K, or is left out if it's over 0.04 eV away and flat in some direction. A polaron's mass is the conductivity mass times the factor that Feynman's whole solution gives for the ellipsoid that best fits its band."]}, "run_times": {"this_property": ["r²SCAN DFPT Γ-point phonons, permittivity and Born charges with their ground state (68 atoms, 12 k-points, further k-points of its own for the field's response): 8.8 min on 16 vCPUs (AMD EPYC).", "r²SCAN single point with band energies, 4 runs (68 atoms, 12 k-points): from 15 s (bands at 5 k-points) to 87 s (bands at 105 k-points) on 16 vCPUs (AMD EPYC), summing to 2.3 min.", "Together these used 3.0 vCPU-hours."]}}